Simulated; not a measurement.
{"formula": "MnPd5Ga", "space_group": "P4/mmm", "property": "electric field gradients and quadrupole couplings", "method": {"name": "r²SCAN", "program": "our DFT code", "known_error": "In our tests on 74 crystals, none a known magnet or with a U, 83 quadrupole couplings lay typically 10% from the measured ones, but small ones can be far off, and in four salts with nearly degenerate d orbitals Fe's Mössbauer splittings were mostly 1.6 to 3 times too large."}, "notes": ["The gradients are for atoms at rest. Vzz is the tensor's principal value of largest size. A coupling is the size of eQVzz/h, for the isotope's tabulated quadrupole moment Q (Stone, IAEA, INDC(NDS)-0833, 2021). A site's number counts its element's sites in the structure's order.", "The gradients are those of the magnetic state, whose order, uneven filling of the orbitals or slight distortion can give a site a gradient or an asymmetry that the structure's symmetry forbids. Where it makes a site's atoms differ, the largest is given. An NQR line leaves out the hyperfine field of that order, which would split it.", "The remaining notes are on the crystal's structure and ground state.", "r²SCAN can give a metal moments that are too large, or that the real one lacks, and can choose the wrong order."], "caution": "Some of these results are doubtful; see the notes after them.", "values": {"sites": {"Mn": {"Vzz_1e21_V_per_m2": -0.24, "asymmetry": 0.0, "isotope": "55Mn", "quadrupole_coupling_size_MHz": 1.9, "highest_NQR_line_MHz": 0.57}, "Pd1": {"Vzz_1e21_V_per_m2": -5.66, "asymmetry": 0.0, "isotope": "105Pd", "quadrupole_coupling_size_MHz": 90.4, "highest_NQR_line_MHz": 27.1}, "Pd2": {"Vzz_1e21_V_per_m2": -3.03, "asymmetry": 0.38, "isotope": "105Pd", "quadrupole_coupling_size_MHz": 48.4, "highest_NQR_line_MHz": 14.1}, "Ga": {"Vzz_1e21_V_per_m2": -1.57, "asymmetry": 0.0, "Vzz_axis": "along c", "isotope": "69Ga", "quadrupole_coupling_size_MHz": 6.47, "highest_NQR_line_MHz": 3.24}}}, "structure": {"cell": {"a": 3.984, "c": 6.858}, "sites": [["Mn", "1a", 0, 0, 0], ["Pd", "1c", 0.5, 0.5, 0], ["Pd", "4i", 0, 0.5, 0.2794], ["Ga", "1d", 0.5, 0.5, 0.5]], "relaxed_in": "r²SCAN", "starting_structure": "a calculated one from the Alexandria database"}, "ground_state": {"method": "r²SCAN", "program": "our DFT code", "energy_above_hull_meV_per_atom": 67, "magnetic_order": "antiferromagnetic"}, "notes_on_the_results": {"notes": ["By Löwdin's projections, Ga's p orbital along the axis of Vzz holds 0.78 electrons, and the two across it 0.70 each on average. These counts move charge from anions to cations, so they compare only between sites with like neighbours, and to about 0.03 electron. In our tests an imbalance of under 0.2 electron followed the gradient poorly.", "The gradient at Pd1 and Pd2 is what is left of large parts that cancel. In our repeats of gradients over 0.3 × 10²¹ V/m² that passed our other checks, our DFT code's and VASP's sizes differed by over a quarter at 3 of 36 sites of Pd and 12 of 55 of Pt.", "At Mn, Pd1 and Pd2, a coarser mesh of k-points may change the gradient by up to a quarter, or by 0.04 × 10²¹ V/m² where it is small."]}, "run_times": {"this_property": ["Our DFT code, r²SCAN single point with electric field gradients, 2 runs (14 atoms, spin-polarised): 30 s (392 k-points) and 46 s (864 k-points) on 16 vCPUs (Intel Xeon).", "Our DFT code, r²SCAN single point (14 atoms, 392 k-points, spin-polarised): 2.0 min on 16 vCPUs (Intel Xeon).", "Together these used 52 vCPU-minutes."]}}